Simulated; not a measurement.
{"formula": "CaLaAsS", "space_group": "R3m", "property": "piezoelectric response", "method": {"name": "r²SCAN+rVV10, from the Berry phases and stresses of strained cells, the Born charges and the vibrations at Γ, at 0 K, with the response to a field in r²SCAN", "program": "dft", "known_error": "In our tests of r²SCAN on three crystals like wurtzite, d₃₃ was 2 to 20% from the measured one, and a soft crystal's coefficients, or those whose electrons' and atoms' parts largely cancel, can be much further off."}, "notes": ["The coefficients are the independent ones of one domain, in Voigt's notation, with x along a and y in the plane of a and b. e is for a held strain, and d for a free crystal. Both change sign in the inverted crystal."], "caution": "The crystal's structure or ground state is in some doubt; see the notes after the results.", "structure": {"cell": {"a": 4.251, "c": 20.374}, "sites": [["Ca", "3a", 0, 0, 0], ["La", "3a", 0, 0, 0.4983], ["As", "3a", 0, 0, 0.7497], ["S", "3a", 0, 0, 0.2511]], "relaxed_in": "r²SCAN+rVV10", "starting_structure": "a calculated one from the Alexandria database"}, "values": {"largest_longitudinal_e_C_per_m2": 0.06, "largest_longitudinal_d_pC_per_N": 1.7, "largest_shear_d_pC_per_N": 2.5, "size_of_hydrostatic_d_pC_per_N": 0.8, "largest_longitudinal_g_mV_m_per_N": 11.5, "largest_thickness_coupling_k2_percent": 0.0, "largest_shear_thickness_coupling_k2_percent": 0.1, "largest_clamped_film_e31f_C_per_m2": 0.16, "largest_harvesting_figure_GPa": 0.16, "e_C_per_m2": {"e15": -0.03, "e22": 0.04, "e31": 0.12, "e33": -0.06}, "d_pC_per_N": {"d15": -0.4, "d22": 0.4, "d31": 1.3, "d33": -1.7}, "elastic_constants_GPa": {"C11": 116, "C12": 34.9, "C13": 40.1, "C33": 95.3, "C44": 45.6, "C14": 9.0}}, "ground_state": {"method": "r²SCAN+rVV10", "program": "dft", "energy_above_hull_meV_per_atom": 94, "magnetic_order": "none"}, "notes_on_the_results": {"notes": ["The longitudinal e is largest in size along c, at −0.06 C/m². Of that, −0.06 comes from the electrons with the atoms held, and 0.00 from the atoms' shifts.", "A plate's most nearly longitudinal thickness vibration has a coupling k² of under 0.1%, however the plate is cut. A shear thickness vibration's k² is up to 0.1%, with the normal along (x, y, z) = (0.00, 0.63, 0.77). Its motion is along (x, y, z) = (0.00, 0.75, −0.66), with an e of 0.08 C/m² in size and a stiffness at zero field of 31.5 GPa. The static permittivity along that normal is 18.4.", "In a film that its substrate holds in the plane, the transverse coefficient e₃₁,f, which is the charge on its faces for a stretch in the plane, is up to 0.16 C/m² in size, with the film's normal along (x, y, z) = (0.00, −0.29, 0.96). With that normal, e₃₁,f is +0.16 C/m² for a stretch along (x, y, z) = (1.00, 0.00, 0.00), against +0.12 for one across that. Of the +0.16, +0.04 comes from the electrons with the atoms held, and +0.12 from the atoms' shifts, to which the vibration at 217 cm⁻¹ (72% S and 20% As, by kinetic energy) gives +0.13. The harvesting figure e₃₁,f²/ε is up to 0.16 GPa, with the normal along (x, y, z) = (0.00, −0.25, 0.97), where the film's relative permittivity is 16.9.", "In size, the largest longitudinal d is 1.7 pC/N, along c. The largest voltage coefficient g of a plate with electrodes on its faces, which is d over the free crystal's permittivity, both along its normal, is 11.5 mV m/N, along c. The largest shear coefficient of any cut is 2.5 pC/N in size, with the field along (x, y, z) = (0.00, 0.63, 0.77), and the shear in a plane that contains the field. The hydrostatic coefficient, which is the polarisation that an equal pressure on all sides gives, is 0.8 pC/N in size. For a field along the polar axis, in whichever sense gives the larger result, the least of the three principal strain coefficients is −1.3 pC/N.", "The remaining notes are on the crystal's structure and ground state.", "At its size, the gap in r²SCAN+rVV10 is typically 20 to 40% too narrow, by our tests, and can be under half the real one."]}, "run_times": {"this_property": ["r²SCAN+rVV10 finite-difference Γ-point phonons with their ground state (4 atoms, 242 k-points): 24 s on 16 vCPUs (Intel Xeon).", "r²SCAN DFPT permittivity and Born charges with their ground state (4 atoms, 242 k-points, 512-point k-mesh for the density and further k-points of its own for the field's response): 1.9 min on 4 vCPUs (Intel Xeon).", "r²SCAN+rVV10 single point with Berry-phase polarisation, 5 runs (4 atoms, 8×8×8 k-mesh): 19 to 35 s each on 4 vCPUs (Intel Xeon), summing to 2.4 min.", "Together these used 24 vCPU-minutes."]}}